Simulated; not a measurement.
{"material": "amorphous Zr₅₁Ti₃₉Hf₁₀ oxide", "nominal_atomic_percent": {"Hf": 3.33, "O": 66.67, "Ti": 13.0, "Zr": 17.0}, "how_its_cells_were_made": "The learned potential PET-MAD-S 1.6 cooled 6 melts of about 100 atoms (starting temperature 3600 to 4000 K) at 78 to 88 K/ps, with its pressure corrected to DFT's, to 45% of their starting temperature, and then to 300 K in a few ps. VASP, in r²SCAN+rVV10 without spin, then relaxed each glass's atoms and volume at 0 K. Springs kept the hot anions from pairing. So fast a quench leaves more disorder than a real glass has, and the composition may really crystallise or unmix.", "cell": "Number 3 of 6. One cell's values scatter about the glass's.", "atoms_in_the_cell": {"Hf": 3, "O": 66, "Ti": 13, "Zr": 17}, "structure": {"method": "A learned potential's quench, last relaxed in r²SCAN+rVV10 by our DFT code.", "cubic_cell_side_angstrom": 10.653, "positions_angstrom": {"Hf": [[3.16, 1.79, 5.5], [7.55, 7.62, 0.31], [8.46, 4.25, 5.45]], "O": [[9.09, 8.56, 10.16], [8.61, 1.9, 9.21], [8.72, 0.61, 1.0], [10.58, 6.47, 8.96], [4.43, 7.54, 5.11], [1.08, 9.08, 8.92], [4.64, 2.44, 4.12], [10.65, 10.35, 3.0], [7.53, 0.6, 6.54], [2.92, 8.54, 1.94], [9.86, 3.99, 10.15], [2.93, 0.8, 7.73], [7.22, 2.59, 2.74], [7.45, 5.01, 7.19], [1.02, 4.93, 1.5], [5.87, 0.66, 2.4], [0.46, 1.31, 8.57], [3.38, 3.27, 1.87], [8.65, 4.63, 3.31], [4.44, 9.76, 3.87], [1.55, 8.12, 4.04], [2.03, 6.82, 0.12], [5.62, 4.8, 2.77], [0.11, 3.6, 4.41], [1.91, 6.12, 6.01], [2.61, 10.24, 5.58], [7.13, 3.48, 0.33], [7.84, 6.03, 1.51], [6.62, 3.31, 5.57], [8.66, 7.7, 7.41], [7.66, 5.98, 9.55], [6.31, 3.06, 8.3], [6.29, 7.63, 3.11], [1.89, 1.3, 3.91], [6.24, 7.99, 9.39], [9.29, 8.17, 4.73], [2.65, 0.37, 1.43], [1.69, 4.27, 8.3], [3.45, 8.18, 7.28], [6.21, 9.16, 0.94], [0.5, 8.39, 6.61], [1.44, 2.69, 10.47], [8.71, 2.16, 4.9], [7.2, 6.0, 4.77], [10.03, 5.66, 5.77], [4.06, 3.04, 7.07], [10.26, 2.57, 2.05], [2.53, 3.77, 4.8], [5.02, 0.85, 5.98], [7.18, 10.11, 4.26], [8.46, 8.5, 2.05], [0.38, 10.6, 0.27], [1.47, 2.38, 6.59], [9.5, 3.5, 7.15], [3.45, 5.91, 3.14], [10.48, 0.44, 5.78], [9.51, 10.03, 7.76], [5.32, 10.09, 8.04], [6.47, 8.46, 6.43], [4.98, 5.86, 7.64], [0.41, 8.28, 1.41], [10.57, 6.29, 3.28], [4.68, 5.05, 5.31], [5.82, 0.79, 10.08], [3.68, 9.42, 9.99], [3.67, 2.19, 9.66]], "Ti": [[0.34, 7.3, 5.22], [10.46, 4.29, 2.74], [10.06, 8.19, 8.61], [3.8, 4.02, 3.54], [5.54, 4.16, 6.85], [9.87, 9.64, 1.48], [5.38, 9.58, 9.87], [7.17, 4.29, 2.02], [2.92, 2.01, 0.73], [5.4, 6.3, 4.02], [2.05, 2.37, 8.51], [6.0, 9.53, 2.9], [3.64, 6.6, 6.47]], "Zr": [[1.82, 6.81, 2.26], [1.93, 9.13, 0.17], [5.03, 1.44, 8.21], [10.51, 1.46, 3.96], [0.96, 5.2, 10.04], [4.6, 9.43, 6.14], [9.21, 1.42, 7.21], [6.86, 6.88, 7.8], [6.97, 1.47, 0.94], [8.48, 6.88, 3.37], [0.96, 4.34, 6.24], [1.18, 10.26, 7.21], [8.28, 9.33, 6.13], [2.39, 9.91, 3.4], [8.12, 4.04, 9.04], [6.57, 1.51, 4.52], [10.17, 1.79, 10.54]]}}, "density": {"method": "The volume that VASP's r²SCAN+rVV10 gave after the learned potential's quench.", "known_error": "It was 4% from the measured density (root mean square) in 45 oxide glasses and dense films.", "g_per_cm3": 5.17}, "thermal_conductivity": {"method": "Calculated by the harmonic theory of Allen and Feldman, in r²SCAN+rVV10 without spin, by our plane-wave PAW DFT code. That relaxed the cell's atoms again at its volume, to 0.003 eV/Å, and found its force constants by perturbation theory, at 500 eV and Γ. They were interpolated to 4×4×4 wavevectors, with the long-ranged forces of the Born charges. A mode's diffusivity sums its couplings to the others by the heat flux, and we gave that sum's delta function a Gaussian's standard deviation of 1.2 meV, which is four spacings of the lower half of the modes. The modes have Bose–Einstein statistics, and the structure is frozen at every temperature. Anharmonicity, the long free paths of sound waves, any electrons' heat and a film's interfaces are left out.", "known_error": "It usually reads low, and it failed its check on films. For about 55 bulk oxide glasses at room temperature, it gave a median 0.8 of the measured value, and 0.65 to 1.1 for eight in ten. About a quarter of those were measured as diffusivities, which we multiplied by our own heat capacities. For 19 oxide and nitride films the median was 0.8 too, but that range was 0.5 to 1.6, and it predicted the changes between one laboratory's films no better than assuming none. In–Zn and In–Ga–Zn oxides read 0.45 to 0.75, and no oxide of Hf or Zr could be checked. Other temperatures are nearly unchecked, and the cold values can be much lower still, as Si₃N₄'s was at 100 K.", "at_300_k_w_per_m_k": 1.02, "along_x_y_and_z_at_300_k_w_per_m_k": [0.888, 1.18, 0.986], "by_temperature_w_per_m_k": {"100 K": 0.448, "150 K": 0.66, "200 K": 0.82, "250 K": 0.935, "300 K": 1.02, "400 K": 1.12, "500 K": 1.18, "600 K": 1.21}}, "dielectric_response": {"method": "Perturbation theory in r²SCAN+rVV10 by our DFT code, on a shifted 2×2×2 mesh, with the ions' part from the harmonic modes at Γ. One soft mode can dominate that part in a cell.", "known_error": "These weren't themselves checked against measurements. In 356 oxide cells both constants were a median 2% above those of a method in VASP, whose static constant erred by about 25% against measured oxides. That one was 1.6 to 1.8 times too high for five of nine films with much La or Zr, and only 0.4 to 0.6 of the four highest measured constants, those of Nb₂O₅, SrTa₂O₆, LaLuO₃ and a bismuth borate.", "electronic_dielectric_constant": 4.9, "static_dielectric_constant": 23.2, "mean_born_charges_e": {"Hf": 4.94, "O": -2.59, "Ti": 5.0, "Zr": 5.35}}, "run_times": ["r²SCAN+rVV10 relaxation, perturbation theory with a field and Allen–Feldman sums in our DFT code (99 atoms): 656 s on 16 vCPUs (AMD EPYC)."]}